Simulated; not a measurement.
{"formula": "Na4Co7O14", "space_group": "P-6", "property": "magnetic ground state among collinear orders", "method": {"name": "r²SCAN+U (U = 2.3 eV on Co)", "program": "dft", "known_error": "On oxides and halides with a U in our tests, it told rightly whether a magnet has a net moment or is an antiferromagnet in 158 of 184, missed measured ordered moments by 0.3 μB on average, and gave an order to 10 of 11 that really have none. Its competing phases and elements may have used any of our builds. Put on one zero, their energies agreed within 0.13 meV per atom in nine of ten, but about one magnetic run in fifty ended in another state."}, "notes": ["The moments are spins alone, and a site's is that within a sphere whose radius is about 0.4 of its atom's shortest bond.", "A label such as Co2 counts that element's sites, in the structure's order.", "In our tests on oxides, the gap in r²SCAN with a U missed measured ones by 0.5 eV on average, and was about as often too wide as too narrow.", "With a U, an order of the d orbitals can distort a crystal far more than it really does."], "caution": "Some of these results are doubtful; see the notes after them.", "structure": {"cell": {"a": 7.434, "c": 11.014}, "sites": [["Na", "1a", 0, 0, 0], ["Na", "1b", 0, 0, 0.5], ["Na", "3j", 0.0362, 0.4451, 0], ["Na", "3k", 0.4611, 0.4055, 0.5], ["Co", "2g", 0, 0, 0.2506], ["Co", "6l", 0.1426, 0.7151, 0.2488], ["Co", "6l", 0.4288, 0.1435, 0.2523], ["O", "2h", "1/3", "2/3", 0.1559], ["O", "2i", "2/3", "1/3", 0.3456], ["O", "6l", 0.0501, 0.2392, 0.1608], ["O", "6l", 0.0999, 0.4804, 0.3362], ["O", "6l", 0.2375, 0.1943, 0.3406], ["O", "6l", 0.4728, 0.3797, 0.1646]], "relaxed_in": "r²SCAN+U (U = 2.3 eV on Co)", "starting_structure": "a calculated one from the Materials Project"}, "values": {"magnetic_order": "antiferromagnetic", "kind_of_order_is_decided_in_this_method": true, "net_moment_μB_per_formula_unit": 0.0, "site_moments_μB": {"Co2": [1.03, -1.03], "O5": [0.05, -0.05]}, "list_of_orders": [{"order": "the ground state's order (spins opposed in 2/3 of the Co2–Co2 pairs at 2.82 Å, none at 5.48 Å and none at 5.62 Å)", "energy_meV_per_magnetic_atom": -7.0}, {"order": "spins opposed in 2/3 of the Co2–Co2 pairs at 2.82 Å, all at 5.48 Å and 2/3 at 5.62 Å", "energy_meV_per_magnetic_atom": -4.4}, {"order": "spins opposed in 2/3 of the Co2–Co2 pairs at 2.82 Å, 2/3 at 5.48 Å and 2/3 at 5.62 Å", "energy_meV_per_magnetic_atom": -4.3}, {"order": "spins opposed in 2/3 of the Co2–Co2 pairs at 2.82 Å, 1/3 at 5.48 Å and 2/3 at 5.62 Å", "energy_meV_per_magnetic_atom": -4.2}, {"order": "parallel spins", "energy_meV_per_magnetic_atom": 0}]}, "ground_state": {"method": "r²SCAN+U", "program": "dft", "energy_above_hull_meV_per_atom": 0}, "notes_on_the_results": {"notes": ["By their coarse meshes of k-points, the list's energies can be several meV off.", "The crystal's relaxation began in space group P6_3/m with 50 atoms in the primitive cell, and didn't keep that symmetry.", "Spins are opposed in 2/3 of the Co2–Co2 pairs at 2.82 Å. The spins form (1 −1 0) layers 0.9 to 3.7 Å apart, three up and three down.", "This is the lowest state found from 20 collinear starts. The list's distances and energies, per magnetic atom, are from rougher runs with fewer k-points, on the structure relaxed from parallel spins. With the two compared states relaxed and with the full k-points, this state lies 7.2 meV per magnetic atom below parallel spins. The list leaves out further states, from −4.1 up. The atoms that count as magnetic here are 3/7 of the Co.", "The electrons with a U may settle in several states, and this is the lowest that a search found in this cell. The orbitals with a U have less symmetry than the starting structure, and the atoms were free to follow. A run that starts from free atoms' orbitals, with high parallel spins, ends instead in a metal with moments of 1.8 μB. That lies 154 meV per atom above the lowest state that a search of the orbitals finds, with both on a starting guess that a learned potential had relaxed and DFT hadn't."]}}